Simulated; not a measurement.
{"formula": "Au4SnSb", "space_group": "F-43m", "property": "Mössbauer parameters", "of": {"nucleus": "119Sn"}, "method": {"name": "r²SCAN", "program": "dft", "known_error": "In our tests its isomer shifts missed 27 measured ones by 0.12 mm/s on average, and its splittings were typically a quarter off, and too large for tin(II)."}, "notes": ["The parameters are for atoms at rest. Velocities are for the γ ray of 23.87 keV.", "The isomer shift is against CaSnO₃ or SnO₂, from the density at the nucleus by a straight line that is fitted to the measured shifts of 27 sites. How well it ranks similar crystals hasn't been tested.", "The values leave out spin–orbit coupling.", "The remaining notes are on the crystal's structure and ground state.", "Another structure of this formula, one from Alexandria in space group P1, lies 99 meV per atom below the crystal."], "values": {"sites": {"Sn": {"isomer_shift_mm_per_s": 3.3, "quadrupole_splitting_mm_per_s": 0}}}, "structure": {"cell": {"a": 7.94}, "sites": [["Au", "16e", 0.625, 0.625, 0.625], ["Sn", "4a", 0, 0, 0], ["Sb", "4c", 0.25, 0.25, 0.25]], "relaxed_in": "r²SCAN", "starting_structure": "a calculated one from the Alexandria database"}, "ground_state": {"method": "r²SCAN", "program": "dft", "energy_above_hull_meV_per_atom": 148, "magnetic_order": "none"}, "notes_on_the_results": {"notes": ["By Löwdin's projections, Sn's valence shell holds 1.87 s and 2.38 p electrons. These counts move charge from anions to cations, so they compare only between sites with like neighbours, and to about 0.03 electron. In a few test crystals an s electron was worth about +3.6 mm/s of shift, and a p electron −0.4."]}, "run_times": {"this_property": ["r²SCAN single point with electric field gradients, 2 runs (6 atoms): 29 s (12×12×12 k-mesh) and 44 s (15×15×15 k-mesh) on 4 vCPUs (Intel Xeon).", "r²SCAN single point (6 atoms, 9×9×9 k-mesh): 19 s on 4 vCPUs (Intel Xeon).", "Together these used 6.1 vCPU-minutes."]}}